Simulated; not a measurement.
{"formula": "KMnCrCl5", "space_group": "C2/c", "property": "band gap", "method": {"name": "HSE06, without phonons or spin–orbit coupling", "program": "dft", "known_error": "In our tests on 44 magnetic insulators of 3d metals, HSE06 missed the measured gap, mostly an edge of absorption, by 0.7 eV on average, and was usually too wide."}, "notes": ["The least direct gap is taken within one spin.", "Excitations within a partly filled d shell can absorb light far below this gap.", "Coordinates of k are in the reciprocal axes of the conventional cell.", "The remaining notes are on the crystal's structure and ground state.", "r²SCAN+U+rVV10 can choose the wrong magnetic order, or give one to a crystal that really has none."], "structure": {"cell": {"a": 8.673, "b": 11.438, "c": 8.819, "beta": 109.06}, "sites": [["K", "4e", 0, 0.3568, 0.25], ["Mn", "4e", 0, 0.6933, 0.25], ["Cr", "4a", 0, 0, 0], ["Cl", "4e", 0, 0.0792, 0.25], ["Cl", "8f", 0.1288, 0.1832, 0.6104], ["Cl", "8f", 0.1772, 0.4204, 0.9567]], "relaxed_in": "r²SCAN+U+rVV10 (U = 1.7 eV on Mn and 1 eV on Cr)", "starting_structure": "a calculated one from the Alexandria database"}, "values": {"band_gap_eV": 3.09, "gap_type": "indirect", "valence_top_at": "zone-boundary point k = (0.5, 0.5, 0)", "conduction_bottom_at": "zone-boundary point k = (0, 1, 0)", "least_direct_gap_eV": 3.14, "least_direct_gap_at": "zone-boundary point k = (0.5, 0.5, 0)", "sizes_of_the_largest_moments_within_atomic_spheres_μB": {"Mn": 4.33, "Cr": 3.44}}, "ground_state": {"method": "r²SCAN+U+rVV10", "program": "dft", "energy_above_hull_meV_per_atom": 50, "band_gap_eV": 1.43, "magnetic_order": "ferrimagnetic"}, "notes_on_the_results": {"notes": ["Both edges belong to the minority spin."]}, "run_times": {"this_property": ["HSE06 single point with band energies (16 atoms, 18 k-points, bands at 5 k-points, spin-polarised): 67 s on 16 vCPUs (Intel Xeon)."]}}